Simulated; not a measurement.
{"formula": "CsRbSeS", "space_group": "P3m1", "property": "Bader charges", "method": {"name": "r²SCAN+rVV10, with Bader's analysis of the density", "program": "our DFT code", "known_error": "In our tests on over 100 crystals, our DFT code's and VASP's mean charges of an element differed by 0.01 e in the median, and by about 0.3 e at most, in perchlorates, where our DFT code's match a calculation with all the electrons."}, "notes": ["A Bader charge is not an oxidation state: in a salt it's usually smaller, and in an alloy it also counts how the atoms share the space.", "Our own script averages the atoms' charges, and gives any maximum of the density on a bond between two like atoms of a non-metal or metalloid to those atoms.", "The remaining notes are on the crystal's structure and ground state.", "The gap in r²SCAN+rVV10 is typically 20 to 30% too narrow, by our tests."], "values": {"mean_charges_e": {"Cs": 0.78, "Rb": 0.79, "Se": -0.68, "S": -0.89}, "mean_basin_volumes_Å3": {"Cs": 41.0, "Rb": 29.1, "Se": 40.9, "S": 35.4}}, "structure": {"cell": {"a": 5.433, "c": 5.998}, "sites": [["Cs", "1a", 0, 0, 0], ["Rb", "1b", "1/3", "2/3", 0.466], ["Se", "1c", "2/3", "1/3", 0.6744], ["S", "1c", "2/3", "1/3", 0.2938]], "relaxed_in": "r²SCAN+rVV10", "starting_structure": "a calculated one from the Alexandria database"}, "ground_state": {"method": "r²SCAN+rVV10", "program": "our DFT code", "energy_above_hull_meV_per_atom": 28, "magnetic_order": "none"}, "notes_on_the_results": {"notes": ["The basins leave out 4% of the cell, where the density is under 0.001 electrons per bohr³."]}, "run_times": {"this_property": ["Our DFT code, r²SCAN+rVV10 single point with Bader charges (4 atoms, 336 k-points): 21 s on 4 vCPUs (Intel Xeon)."]}}